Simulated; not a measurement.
{"material": "amorphous SiO₂/largely crystalline HfO₂ with an oxide layer of 75% Ce and 25% Ac", "family": "dipole layers between amorphous silica and largely crystalline hafnia", "design": {"dopant": "Ac", "codopant": "Ce", "share": 75}, "added_cations_1e14_per_cm2": {"Ac": 1.81, "Ce": 5.44}, "method": "Learned potentials made this structure. NEP89 quenched the two films, and PET-MAD relaxed them, and then, with every mass set to 25 u, melted the middle of the stack at 5000 K, held it at 3200 K for 4.5 ps, cooled it to 1400 K in 9 ps and then to 100 K, and relaxed it. r²SCAN at 500 eV (PAW, Γ point, dipole correction) then relaxed it for up to 12 steps, towards 0.12 eV/Å. Atoms tagged 0 stayed where the potentials put them, and those tagged 2 moved as one body. The undoped stacks' and crystalline oxides' values were calculated beforehand in the DFT code, with the same PAW files. A threshold shift is the vacuum step of a blank, which is the same stack with a layer of HfO₂, less this stack's.", "check_against_measurements": "This method missed its check: for six elements, differences between mean shifts were 0.32 V off, where 0.25 was allowed and predicting no change gives 0.44. That supports a large change's direction, and not its size. The other quantities are unchecked. No measured shift was compared for Ac. No measured shift was compared for Ce.", "limits": "There is no silicon channel, gate metal or fixed charge, and the layer was put at the interface by hand. The potentials have no explicit long-range electrostatics. PET-MAD's energies favour large dipoles more than r²SCAN's do, so it probably exaggerates differences between layers. The slab's free faces can set its gap. The melt's height is fixed by an assumed volume for each oxide, which the added thickness mostly repeats.", "note": "This is one small glass. Its step scatters from glass to glass by 0.6 to 1.2 V, depending on the layer, so only the mean of many is a prediction. A state's shares are as the DFT code divides it among the atoms, and another division would give other shares.", "zero_of_the_shifts": "The blank only adds HfO₂ to HfO₂, which should shift nothing, yet its vacuum step lies 0.26 ± 0.05 V from that of the stack with no layer, for an unknown cause. So the zero of these shifts is unsure by about that much, and those from the blank were mostly more negative than the measured ones.", "threshold_shift_of_all_cells_V": {"mean": -0.595, "standard_error": 0.069, "cells": 121, "mean_from_the_stack_with_no_layer": -0.328}, "r2SCAN": {"vacuum_step_hafnia_less_silica_eV": -1.324, "slab_gap_eV": 1.682, "highest_filled_state_shares": {"O": 0.92, "Si": 0.0, "Hf": 0.02, "Ce": 0.05, "Ac": 0.0}, "lowest_empty_state_shares": {"O": 0.03, "Si": 0.0, "Hf": 0.0, "Ce": 0.97, "Ac": 0.0}, "threshold_shift_V": -0.316, "largest_force_left_eV_per_angstrom": 0.118, "dopants": {"Ac": {"effective_coordination_number": 5.32, "oxygen_bond_angstrom": 2.538, "share_of_its_oxygens_on_Si": 0.67, "share_of_its_oxygens_on_Hf": 0.25}, "Ce": {"effective_coordination_number": 4.91, "oxygen_bond_angstrom": 2.233, "share_of_its_oxygens_on_Si": 0.33, "share_of_its_oxygens_on_Hf": 0.54}}, "Si_O_Si_bridges": 42, "oxygens_on_one_Si": 12, "O_O_bonds": 0}, "HSE06_on_that_structure": {"vacuum_step_hafnia_less_silica_eV": -1.467, "slab_gap_eV": 3.106}, "structure_from_the_learned_potentials": {"cell_angstrom": [10.5, 10.5, 29.0], "elements": "O O Si O Si O Si O O O O Si O Si O O Si O O O O O O Si O O O O Si O O O Si Si Si O O Si O O Si O Si O O Si Si O O Si O Si Si O Si Si O O O O O O O O O O O Si O O Si Si O O Hf Hf O O O Hf Hf O O O O Hf Hf O Hf O Hf Hf O O O O O O O Hf Hf O O O O O O O O O Hf Hf O O O Hf Hf O O Hf O Hf O O O O Hf O Hf Hf O Hf Hf O O O O O Hf O Hf O O O O Ce O O O O Ac O O O O Ce O Ce O O Ac O Ce Ce Ce O O", "tags": "00001100111011010101000000110000100001011011001110101111010001100100101011122122111212212221211121221111211112211212122221222111222112221212122111111111111111111111111", "positions_angstrom": [[2.664, 7.051, 7.254], [5.564, 3.476, 7.726], [6.219, 0.589, 6.756], [2.446, 10.055, 8.666], [5.367, 9.992, 14.076], [6.297, 1.01, 10.231], [6.163, 3.412, 6.225], [1.375, 8.033, 5.221], [7.366, 3.339, 9.577], [5.506, 8.991, 10.616], [10.457, 7.664, 11.99], [8.824, 4.387, 7.043], [5.104, 6.856, 12.062], [7.16, 4.069, 13.432], [7.292, 1.156, 7.868], [0.495, 5.43, 10.618], [5.41, 6.345, 5.732], [3.985, 7.129, 9.599], [6.736, 7.254, 5.422], [10.485, 9.925, 9.893], [0.376, 8.959, 7.473], [8.032, 5.595, 7.723], [9.531, 3.603, 8.283], [0.558, 3.048, 8.305], [3.46, 4.846, 8.304], [6.916, 9.828, 6.021], [6.446, 8.841, 14.344], [8.103, 5.346, 13.84], [0.179, 8.973, 5.874], [4.008, 6.889, 5.038], [3.392, 2.081, 8.326], [5.607, 4.732, 5.408], [1.085, 4.008, 11.161], [7.649, 8.38, 6.213], [3.836, 6.4, 8.181], [9.908, 4.815, 5.903], [5.872, 1.86, 5.759], [9.443, 0.104, 10.924], [5.21, 6.528, 7.33], [9.075, 7.052, 9.851], [6.405, 4.417, 10.294], [7.77, 8.082, 7.824], [4.386, 7.845, 11.015], [6.73, 5.966, 9.779], [9.162, 8.438, 5.576], [3.307, 0.58, 7.703], [7.86, 6.74, 8.818], [1.181, 7.738, 9.589], [3.074, 6.964, 18.214], [0.934, 4.253, 5.797], [2.468, 4.172, 11.932], [4.21, 3.451, 8.589], [7.476, 1.746, 9.377], [5.754, 0.147, 12.62], [1.048, 9.208, 8.908], [6.366, 10.225, 11.191], [0.987, 2.714, 5.176], [4.883, 3.816, 10.077], [1.383, 4.032, 7.326], [1.86, 5.415, 5.164], [4.829, 0.07, 7.452], [1.153, 3.06, 9.798], [8.883, 1.357, 10.062], [2.594, 0.757, 6.248], [7.766, 3.491, 6.244], [5.805, 3.933, 14.281], [0.278, 0.039, 5.368], [2.464, 6.873, 5.634], [3.022, 8.423, 11.733], [0.528, 1.597, 7.557], [0.088, 6.974, 10.525], [1.073, 1.298, 6.027], [2.861, 0.657, 18.324], [7.944, 2.664, 13.732], [6.278, 3.628, 18.485], [2.439, 8.69, 23.542], [0.968, 8.693, 22.148], [1.532, 5.467, 19.466], [8.939, 8.701, 21.941], [2.441, 1.688, 23.541], [0.819, 7.25, 18.736], [10.171, 10.444, 20.375], [9.772, 6.971, 20.178], [1.293, 10.441, 23.962], [7.507, 0.304, 16.987], [2.44, 5.186, 23.539], [10.356, 3.439, 22.426], [7.76, 0.276, 19.771], [7.693, 5.191, 23.526], [3.738, 6.939, 23.911], [5.103, 6.94, 22.436], [6.322, 10.311, 18.45], [3.736, 10.439, 23.917], [2.04, 4.545, 16.768], [7.198, 5.502, 18.791], [4.448, 6.456, 15.772], [8.94, 1.69, 21.944], [5.467, 0.748, 15.163], [0.971, 5.189, 22.143], [5.1, 10.44, 22.438], [3.544, 5.185, 19.68], [7.074, 8.439, 18.893], [4.804, 10.352, 20.236], [7.295, 3.316, 16.739], [3.685, 8.694, 21.956], [7.814, 3.163, 19.715], [7.595, 6.766, 16.224], [4.962, 3.499, 20.283], [10.134, 3.691, 15.383], [6.215, 8.691, 22.142], [5.104, 3.439, 22.435], [0.995, 3.69, 18.272], [9.011, 0.83, 15.073], [6.217, 1.688, 22.149], [2.596, 3.224, 19.417], [10.358, 6.94, 22.424], [3.727, 8.604, 19.636], [8.99, 6.943, 23.894], [6.547, 10.438, 23.96], [7.692, 8.692, 23.527], [8.943, 5.192, 21.941], [8.787, 8.943, 19.846], [1.293, 3.44, 23.962], [8.988, 10.443, 23.904], [3.689, 1.687, 21.955], [2.17, 6.746, 14.218], [2.442, 6.451, 16.268], [0.007, 3.321, 12.17], [7.694, 1.689, 23.532], [10.355, 10.443, 22.429], [3.737, 3.436, 23.911], [7.231, 1.719, 15.544], [3.865, 1.706, 19.721], [6.217, 5.191, 22.141], [6.548, 3.444, 23.957], [1.295, 6.938, 23.957], [10.265, 3.466, 20.325], [8.988, 3.442, 23.897], [8.8, 5.0, 19.853], [3.689, 5.186, 21.955], [9.314, 1.679, 19.759], [0.971, 1.691, 22.147], [6.549, 6.942, 23.955], [5.388, 1.732, 18.338], [6.685, 4.373, 11.886], [10.312, 2.084, 13.837], [1.212, 0.521, 15.126], [10.435, 1.959, 18.135], [3.795, 9.577, 14.252], [4.638, 6.904, 20.282], [4.036, 5.223, 13.332], [4.769, 4.908, 18.093], [9.964, 8.517, 14.557], [0.468, 6.783, 16.792], [4.722, 9.115, 17.796], [10.136, 9.772, 16.201], [10.183, 0.363, 12.319], [3.153, 10.476, 16.336], [2.032, 8.766, 16.286], [7.988, 9.758, 11.301], [8.119, 7.712, 13.172], [9.82, 4.882, 18.163], [1.656, 8.603, 13.389], [9.086, 5.27, 16.06], [5.803, 6.906, 17.338], [9.902, 8.798, 18.21], [1.824, 8.666, 19.671]]}, "structure_after_r2SCAN": {"cell_angstrom": [10.5, 10.5, 29.0], "elements": "O O Si O Si O Si O O O O Si O Si O O Si O O O O O O Si O O O O Si O O O Si Si Si O O Si O O Si O Si O O Si Si O O Si O Si Si O Si Si O O O O O O O O O O O Si O O Si Si O O Hf Hf O O O Hf Hf O O O O Hf Hf O Hf O Hf Hf O O O O O O O Hf Hf O O O O O O O O O Hf Hf O O O Hf Hf O O Hf O Hf O O O O Hf O Hf Hf O Hf Hf O O O O O Hf O Hf O O O O Ce O O O O Ac O O O O Ce O Ce O O Ac O Ce Ce Ce O O", "tags": "00001100111011010101000000110000100001011011001110101111010001100100101011122122111212212221211121221111211112211212122221222111222112221212122111111111111111111111111", "positions_angstrom": [[2.664, 7.051, 7.254], [5.564, 3.476, 7.726], [6.219, 0.589, 6.756], [2.446, 10.055, 8.666], [5.226, 9.978, 13.999], [6.278, 1.056, 10.232], [6.163, 3.412, 6.225], [1.375, 8.033, 5.221], [7.363, 3.36, 9.544], [5.413, 9.069, 10.597], [10.397, 7.594, 11.979], [8.824, 4.387, 7.043], [5.238, 6.905, 12.03], [7.212, 3.933, 13.238], [7.292, 1.156, 7.868], [0.633, 5.44, 10.557], [5.41, 6.345, 5.732], [4.012, 7.102, 9.605], [6.736, 7.254, 5.422], [10.452, 9.925, 9.852], [0.376, 8.959, 7.473], [8.032, 5.595, 7.723], [9.531, 3.603, 8.283], [0.558, 3.048, 8.305], [3.46, 4.846, 8.304], [6.916, 9.828, 6.021], [6.189, 8.781, 14.419], [8.125, 5.201, 13.686], [0.179, 8.973, 5.874], [4.008, 6.889, 5.038], [3.392, 2.081, 8.326], [5.607, 4.732, 5.408], [1.031, 3.967, 11.132], [7.649, 8.38, 6.213], [3.836, 6.4, 8.181], [9.908, 4.815, 5.903], [5.872, 1.86, 5.759], [9.416, 0.096, 10.881], [5.21, 6.528, 7.33], [9.101, 6.994, 9.811], [6.388, 4.445, 10.212], [7.77, 8.082, 7.824], [4.396, 7.835, 11.016], [6.71, 5.99, 9.734], [9.162, 8.438, 5.576], [3.307, 0.58, 7.703], [7.867, 6.745, 8.801], [1.183, 7.759, 9.597], [2.902, 6.826, 17.84], [0.934, 4.253, 5.797], [2.388, 3.926, 11.965], [4.21, 3.451, 8.589], [7.467, 1.764, 9.365], [5.848, 0.145, 12.633], [1.046, 9.214, 8.902], [6.356, 10.244, 11.152], [0.987, 2.714, 5.176], [4.866, 3.832, 10.072], [1.383, 4.032, 7.326], [1.86, 5.415, 5.164], [4.829, 0.07, 7.452], [1.139, 3.011, 9.791], [8.867, 1.371, 10.051], [2.594, 0.757, 6.248], [7.766, 3.491, 6.244], [5.921, 3.59, 14.156], [0.278, 0.039, 5.368], [2.464, 6.873, 5.634], [2.993, 8.258, 11.733], [0.528, 1.597, 7.557], [0.099, 6.95, 10.504], [1.073, 1.298, 6.027], [2.631, 0.307, 18.168], [8.009, 2.538, 13.401], [6.082, 3.459, 18.173], [2.231, 8.489, 23.198], [0.76, 8.492, 21.804], [1.396, 5.234, 19.117], [8.731, 8.5, 21.597], [2.233, 1.487, 23.197], [0.641, 6.999, 18.392], [9.959, 10.243, 20.007], [9.59, 6.765, 19.862], [1.085, 10.24, 23.618], [7.446, 0.308, 16.741], [2.232, 4.985, 23.195], [10.148, 3.238, 22.082], [7.535, 0.057, 19.48], [7.485, 4.991, 23.182], [3.53, 6.738, 23.567], [4.895, 6.74, 22.092], [6.16, 10.187, 18.083], [3.529, 10.238, 23.572], [2.028, 4.22, 16.474], [7.092, 5.335, 18.378], [4.38, 6.207, 15.447], [8.732, 1.49, 21.6], [5.285, 0.717, 15.099], [0.764, 4.988, 21.799], [4.893, 10.239, 22.094], [3.373, 4.978, 19.364], [6.923, 8.288, 18.453], [4.652, 10.158, 19.906], [7.204, 3.203, 16.507], [3.477, 8.493, 21.612], [7.586, 2.991, 19.426], [7.464, 6.709, 15.827], [4.75, 3.319, 19.95], [10.074, 3.532, 15.396], [6.007, 8.491, 21.798], [4.896, 3.239, 22.091], [0.805, 3.445, 17.872], [8.87, 0.804, 14.796], [6.009, 1.488, 21.805], [2.401, 2.979, 19.017], [10.15, 6.74, 22.08], [3.508, 8.442, 19.291], [8.782, 6.743, 23.55], [6.339, 10.238, 23.616], [7.484, 8.491, 23.183], [8.735, 4.992, 21.597], [8.611, 8.727, 19.499], [1.085, 3.24, 23.618], [8.78, 10.242, 23.56], [3.481, 1.486, 21.611], [2.097, 6.44, 13.965], [2.36, 6.115, 15.978], [-0.171, 3.417, 12.071], [7.487, 1.488, 23.187], [10.147, 10.242, 22.084], [3.529, 3.235, 23.567], [7.074, 1.734, 15.203], [3.662, 1.497, 19.421], [6.009, 4.991, 21.797], [6.34, 3.243, 23.613], [1.087, 6.737, 23.613], [10.059, 3.247, 19.973], [8.78, 3.241, 23.553], [8.619, 4.801, 19.533], [3.481, 4.986, 21.611], [9.064, 1.481, 19.44], [0.763, 1.491, 21.802], [6.341, 6.742, 23.611], [5.15, 1.566, 18.001], [6.597, 4.396, 11.811], [10.324, 2.079, 13.696], [1.098, 0.644, 15.155], [10.194, 1.698, 17.792], [3.628, 9.662, 13.994], [4.443, 6.734, 19.921], [4.121, 5.048, 13.077], [4.623, 4.78, 17.787], [9.801, 8.595, 14.504], [0.401, 6.486, 16.432], [4.565, 8.959, 17.453], [9.884, 9.94, 16.088], [10.197, 0.363, 12.251], [2.994, 10.372, 16.108], [1.898, 8.618, 15.763], [7.964, 9.744, 11.229], [7.903, 7.658, 13.201], [9.724, 4.756, 17.908], [1.566, 8.401, 13.387], [8.95, 5.175, 15.87], [5.677, 6.796, 17.017], [9.718, 8.524, 17.864], [1.605, 8.394, 19.377]]}, "run_times": ["melt and quench of 2 cells with the learned potential PET-MAD, 64 runs (167 atoms): 2,176 to 5,663 s each on 4 vCPUs (AMD EPYC, Intel Xeon).", "r²SCAN relaxation, 126 runs (167 atoms): 623 to 8,731 s each on 16 vCPUs (AMD EPYC, Intel Xeon).", "HSE06 single point, 4 runs (167 atoms): 1,169 to 1,828 s each on 16 vCPUs (AMD EPYC, Intel Xeon).", "r²SCAN relaxation, with no result as it passed its time limit: 21,604 s on 16 vCPUs (Intel Xeon)."]}